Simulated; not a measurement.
{"formula": "Sr3Pd3Si2", "space_group": "Pnma", "property": "relaxed structure and formation energy", "method": {"name": "r²SCAN", "program": "dft", "known_error": "On alloys and other crystals with few anions or none in our tests, it missed measured formation enthalpies by 0.05 eV per atom and volumes by 1.5% on average. Its competing phases and elements may have used any of our builds. Put on one zero, their energies agreed within 0.13 meV per atom in nine of ten, but about one magnetic run in fifty ended in another state."}, "notes": ["A learned potential took the relaxation's first steps, and DFT finished it. No distortion of lower symmetry was looked for, except any that an order of spins or orbitals brings, so the crystal may be unstable against one.", "The hull is built from a list of measured and predicted phases of these elements, in the same method. Most of those were relaxed by a learned potential and then loosely by DFT, which in a few left the potential's cell as it was.", "In our tests the cohesive energies of 22 transition metals missed by 0.4 eV per atom on average, and a compound carries its elements' errors in proportion.", "The states at the Fermi level are averaged over about 0.1 eV.", "A label such as Sr1 counts that element's sites, in the structure's order.", "The formation energy is relative to fcc Sr (ferromagnetic in r²SCAN, unlike the real metal; the moments lower that metal by about 8 meV per Sr atom), fcc Pd (ferromagnetic in r²SCAN, unlike the real metal; the moments lower that metal by about 10 meV per Pd atom) and diamond Si.", "Our list of phases has no other structure of this formula, so none was compared."], "values": {"formation_energy_eV_per_atom": -0.751, "energy_above_hull_meV_per_atom": 19, "cohesive_energy_eV_per_atom": 4.13, "band_gap_eV": 0.0, "states_at_fermi_level_per_eV_per_atom": 0.39, "unenhanced_sommerfeld_coefficient_mJ_per_K2_per_mol_of_atoms": 0.92, "density_g_per_cm3": 5.68, "volume_Å3_per_atom": 23.34, "magnetic_order": "none", "dimensions_of_bonding": 3, "is_polar": false, "nearest_neighbours_Å": {"Pd–Si": 2.45, "Sr–Pd": 2.91}, "neighbours": {"Sr1": "5 Pd (4 at 2.91 to 3.17 and 1 at 3.75 Å), 4 Si (2 at 3.27 and 2 at 3.38 Å) and 4 Sr (2 at 3.80 and 2 at 3.92 Å)", "Sr2": "7 Pd at 2.98 to 3.59 Å, 4 Si at 3.19 to 3.48 Å and 3 Sr (1 at 3.65, 1 at 3.80 and 1 at 3.92 Å)", "Pd1": "2 Si at 2.62 Å (130° apart) and 7 Sr at 2.91 to 3.75 Å", "Pd2": "3 Si (1 at 2.45, 1 at 2.47 and 1 at 2.48 Å), 1 Pd at 2.95 Å and 6 Sr at 2.98 to 3.59 Å", "Si": "4 Pd at 2.45 to 2.62 Å and 6 Sr at 3.19 to 3.48 Å"}, "shortest_distances_of_other_pairs_Å": {"Si–Si": 3.98}, "lowest_mixture_of_other_formulas": [{"formula": "Sr2Pd2Si", "space_group": "Fdd2", "share_of_atoms": 0.625, "formation_energy_eV_per_atom": -0.747, "structure_is_by_analogy": true}, {"formula": "SrPdSi", "space_group": "P2_13", "share_of_atoms": 0.375, "formation_energy_eV_per_atom": -0.807, "structure_is_from": "the Materials Project"}], "energy_above_that_mixture_meV_per_atom": 19}, "structure": {"cell": {"a": 8.01, "b": 15.033, "c": 6.204}, "sites": [["Sr", "4c", 0.1556, 0.25, 0.1107], ["Sr", "8d", 0.0158, 0.1068, 0.6386], ["Pd", "4c", 0.3121, 0.25, 0.5403], ["Pd", "8d", 0.1455, 0.039, 0.1104], ["Si", "8d", 0.1457, 0.5925, 0.8689]], "relaxed_in": "r²SCAN", "before_relaxation": {"source": "a calculated one from the Alexandria database", "space_group": "Pnma", "cell": {"a": 8.042, "b": 15.172, "c": 6.2}, "sites": [["Sr", "4c", 0.1598, 0.25, 0.1109], ["Sr", "8d", 0.0183, 0.1072, 0.637], ["Pd", "4c", 0.3146, 0.25, 0.5465], ["Pd", "8d", 0.1494, 0.0384, 0.1101], ["Si", "8d", 0.1417, 0.5939, 0.8697]]}}, "notes_on_the_results": {"notes": ["The relaxed crystal is itself among the listed phases, one from Alexandria.", "No lower state came from starting with parallel spins."]}, "run_times": {"relaxation_and_ground_state": ["The learned potential PET-MAD, first guess at the structure, which DFT may not use (32 atoms): 12 s on 4 vCPUs (AMD EPYC).", "r²SCAN single point, 5 runs (32 atoms): from 8 s (48 k-points, light settings) to 45 s (126 k-points) on 16 vCPUs, summing to 2.4 min.", "r²SCAN relaxation (32 atoms, 60 k-points, 5 steps): 50 s on 16 vCPUs (Intel Xeon).", "r²SCAN single point with band energies (32 atoms, 60 k-points, bands at 84 k-points): 76 s on 16 vCPUs (Intel Xeon).", "Together these used 73 vCPU-minutes."]}}